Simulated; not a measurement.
{"formula": "K3PaTi2Te6", "space_group": "C2/m", "property": "Bader charges", "method": {"name": "r²SCAN+rVV10, with Bader's analysis of the density", "program": "our DFT code", "known_error": "In our tests on over 100 crystals, our DFT code's and VASP's mean charges of an element differed by 0.01 e in the median, and by about 0.3 e at most, in perchlorates, where our DFT code's match a calculation with all the electrons."}, "notes": ["A Bader charge is not an oxidation state: in a salt it's usually smaller, and in an alloy it also counts how the atoms share the space.", "Our own script averages the atoms' charges, and gives any maximum of the density on a bond between two like atoms of a non-metal or metalloid to those atoms.", "Electrons between the atoms, as in an electride, count as an atom's unless the density has a maximum there.", "The values leave out spin–orbit coupling.", "The remaining notes are on the crystal's structure and ground state.", "Few compounds of Pa have been made, so a missing competing phase is likelier than usual.", "A partly filled 5f shell has several states in r²SCAN, and a calculation can end in one that is up to 0.1 eV per atom above the lowest, with another gap and another ranking of the magnetic orders. In our tests, r²SCAN's volumes for metals with moments on uranium, plutonium or americium ran from 6% too small to 15% too large.", "The ground state's moments on protactinium are the spins alone, without the orbital moments that spin–orbit coupling brings. The real moments on protactinium, and their order, may be quite different, and in many such metals they vanish.", "DFT can miss strong correlation in the 5f bands of protactinium, so the real states at the Fermi level may be quite different.", "The ground state's two gaps alone don't show whether spin–orbit coupling has inverted the bands.", "r²SCAN+rVV10 can give a metal moments that are too large, or that the real one lacks, and can choose the wrong order."], "caution": "The crystal's structure or ground state is in some doubt; see the notes after the results.", "structure": {"cell": {"a": 7.39, "b": 12.805, "c": 8.499, "beta": 107.06}, "sites": [["K", "2a", 0, 0, 0], ["K", "4g", 0, 0.336, 0], ["Pa", "2d", 0, 0.5, 0.5], ["Ti", "4h", 0, 0.1591, 0.5], ["Te", "4i", 0.2207, 0, 0.7059], ["Te", "8j", 0.2399, 0.3245, 0.6991]], "relaxed_in": "r²SCAN+rVV10", "starting_structure": "a calculated one from the Alexandria database"}, "values": {"mean_charges_e": {"K": 0.78, "Pa": 1.89, "Ti": 1.37, "Te": -1.16}, "mean_basin_volumes_Å3": {"K": 22.1, "Pa": 23.0, "Ti": 13.2, "Te": 44.8}}, "ground_state": {"method": "r²SCAN+rVV10", "program": "our DFT code", "energy_above_hull_meV_per_atom": 28, "magnetic_order": "ferromagnetic", "kind_of_order_is_decided_in_this_method": false}, "notes_on_the_results": {"notes": ["The remaining notes are on the crystal's structure and ground state.", "The magnetic order is undecided, since the lowest states are too close to rank with confidence."]}, "run_times": {"this_property": ["Our DFT code, r²SCAN+rVV10 single point with Bader charges (12 atoms, 288 k-points, spin-polarised): 3.6 min on 16 vCPUs (Intel Xeon)."]}}